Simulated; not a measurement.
{"formula": "AgPdO2", "space_group": "C2/m", "property": "orbital make-up of the electronic states", "method": {"name": "r²SCAN, with Löwdin's projections of the states", "program": "our DFT code", "known_error": "In our tests on 61 crystals, our DFT code and VASP agreed within 0.05 eV on a centre and 1 point on a share nine times in ten, but another choice of orbitals often changes a share by 10 to 60% of itself, and typically moves a centre by 0.1 eV, or by 0.3 for an early metal's d and 0.7 for a metal's p."}, "notes": ["Our DFT code projects the states on free atoms' orbitals, made orthogonal by Löwdin's method, and our own script averages over energy, so counts and shares are approximate.", "A shell's centre is the mean energy of the middle 80% of its filled states, over all its element's atoms, and its marks are the means around their 10% and 90% points. Its count includes its share of the bonds, so a formally empty shell has one too.", "What a shell has below the lowest energy that is counted, as in the 2s bands of N, O and F, is left out, so its count can be short.", "Energies are from the valence-band top, and states are counted down to −12 eV. A shell may have gaps between its marks, so its centre is a mean and needn't be a level. Weight in a distant band can pull a mark far out, and the centre too.", "The shares of the highest filled and the lowest empty state are means over any states that are degenerate with them. Those within 0.3 eV can differ, since a flatter band nearby can outweigh that state.", "The rest of the states lies in shells that aren't named, such as most elements' outer s, or in no orbital, as between the atoms. Most metals' empty p shells aren't projected on, so their neighbours' counts and shares take in part of that weight.", "The remaining notes are on the crystal's structure and ground state.", "r²SCAN puts Cu's and Ag's filled d levels too high, so such a compound's gap is typically 0.8 to 1.5 eV too narrow, and can close."], "values": {"filled_shells": {"Ag 4d": {"electrons_per_atom": 9.7, "centre_eV": -3.49, "lower_mark_eV": -5.1, "upper_mark_eV": -1.9}, "Pd 4d": {"electrons_per_atom": 8.2, "centre_eV": -3.27, "lower_mark_eV": -6.7, "upper_mark_eV": -0.9}, "O 2p": {"electrons_per_atom": 4.9, "centre_eV": -4.16, "lower_mark_eV": -6.9, "upper_mark_eV": -1.0}}, "shares_within_0.3_eV_of_the_valence_band_top_percent": {"O 2p": 46, "Pd 4d": 30, "Ag 4d": 18, "the rest": 7}, "shares_within_0.3_eV_of_the_conduction_band_bottom_percent": {"Pd 4d": 45, "O 2p": 26, "Ag 4d": 3, "the rest": 26}, "shares_of_the_highest_filled_state_percent": {"O 2p": 52, "Pd 4d": 28, "Ag 4d": 17, "the rest": 4}, "shares_of_the_lowest_empty_state_percent": {"Pd 4d": 38, "O 2p": 26, "Ag 4d": 4, "the rest": 32}}, "structure": {"cell": {"a": 13.091, "b": 3.027, "c": 6.171, "beta": 117.21}, "sites": [["Ag", "4i", 0.2273, 0, 0.7821], ["Pd", "2a", 0, 0, 0], ["Pd", "2d", 0, 0.5, 0.5], ["O", "4i", 0.0545, 0, 0.7426], ["O", "4i", 0.3935, 0, 0.8225]], "relaxed_in": "r²SCAN", "starting_structure": "a calculated one from the Alexandria database"}, "ground_state": {"method": "r²SCAN", "program": "our DFT code", "energy_above_hull_meV_per_atom": 31, "magnetic_order": "none"}, "notes_on_the_results": {"notes": ["The remaining notes are on the crystal's structure and ground state.", "The crystal lies 31 meV per atom above another structure of this formula, one from the Materials Project in space group P2/m."]}, "run_times": {"this_property": ["Our DFT code, r²SCAN single point with density of states (8 atoms, 600 k-points, 3,610-point k-mesh for the density of states): 32 s on 16 vCPUs (AMD EPYC)."]}}